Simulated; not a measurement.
{"formula": "TaCrGaC", "space_group": "P-3m1", "property": "magnetocrystalline anisotropy and orbital moments", "method": {"name": "r²SCAN with spin–orbit coupling, in the projected form, by second variation, summed by tetrahedra", "program": "dft", "known_error": "On 20 ferromagnetic metals in our tests, given their measured structures and orders, it had the measured easy direction for 16 and the anisotropy constant within a factor of two for 10, but another order can reverse its sign. r²SCAN has no unique form for spins that can tilt. On 60 random magnets with small cells, in the DFT code but with smearing, older PAW data and coarser k-meshes, the spin–orbit part in its multicollinear form, which we trust less, differed from the projected form's by a median of 21%, and had the other sign for 6. In the projected form, second variation came within 10% of self-consistent runs for 56 of the 58 of those that had both."}, "notes": ["In the calculated order, spins are opposed in all of the Cr–Cr pairs at 2.66 Å and in none at 3.06 Å. The real crystal's pattern can be another.", "With so heavy an element, second variation can be a third off a self-consistent result.", "The anisotropy is for 0 K, and includes the dipolar energy. We haven't tested the orbital moments against measurements.", "The remaining notes are on the crystal's structure and ground state.", "r²SCAN puts the magnetic metals Cr, Fe and Co too low in energy beside many of their compounds, so one that has been made can seem unstable, most of all where that element is among its competing phases.", "r²SCAN can give a metal moments that are too large, or that the real one lacks, and can choose the wrong order."], "structure": {"cell": {"a": 3.061, "c": 13.09}, "sites": [["Ta", "2d", "1/3", "2/3", 0.0956], ["Cr", "2d", "1/3", "2/3", 0.424], ["Ga", "2d", "1/3", "2/3", 0.7354], ["C", "1a", 0, 0, 0], ["C", "1b", 0, 0, 0.5]], "relaxed_in": "r²SCAN", "starting_structure": "a calculated one from the Open Quantum Materials Database"}, "values": {"anisotropy_constant_MJ_per_m3": -2.59, "anisotropy_energy_meV_per_magnetic_atom": -0.86, "easy_plane_at_right_angles_to": "c", "direction_is_clear_of_the_k_point_error": true, "orbital_moments_μB": {"spins along c": {"Cr": -0.013}, "spins along a": {"Cr": -0.021}}}, "ground_state": {"method": "r²SCAN", "program": "dft", "energy_above_hull_meV_per_atom": 81, "magnetic_order": "antiferromagnetic"}, "notes_on_the_results": {"notes": ["Spin–orbit coupling is added to the collinear state by second variation. In r²SCAN the spin moments within atomic spheres are Cr ±2.10, Ga ±0.04 μB.", "The spins lie in the plane at right angles to c. Along c they cost 0.86 meV per magnetic atom more, so K = −2.59 MJ/m³, to within about 0.35 from the k-points and how they are summed.", "In meV per magnetic atom, the energy along a less that along c is made of −0.54 from spin–orbit coupling in second variation with smearing, −0.23 from removing the smearing and −0.08 from the dipolar fields between the atoms (without a sample's shape). Half the change in each element's spin–orbit energy is Ta −0.58, Cr +0.05, Ga +0.00, C +0.00. That splits what two elements cause together equally between them, and would add up to the first part if second order were exact.", "Orbital moments are means over a site's atoms, projected on orthogonalised (Löwdin) atomic orbitals, in second variation, and positive where parallel to the atom's spin.", "The dipolar part is summed over the spin density of the run without spin–orbit coupling. It leaves out each atom's field on itself, taking an atom to be all the points that lie nearest to it.", "In its projected form, r²SCAN sees the spin density only along the direction that is being tested, so a tilt of the spins away from that direction has no exchange field.", "The finest k-mesh has 11,664 points. The directions' energies are summed on it by tetrahedra, which have no smearing but converge more slowly with the k-mesh. The density, the spin and orbital moments and the elements' shares have a Gaussian smearing of 0.1 eV. The PAW data and the cutoff, of 528 eV, are the defaults of the DFT code."]}, "run_times": {"this_property": ["r²SCAN single point (8 atoms, 432 k-points, spin-polarised): 18 s on 4 vCPUs (Intel Xeon).", "NumPy and SciPy, dipolar sum over the spin density: 3 s on 4 vCPUs (Intel Xeon).", "r²SCAN single point with force-theorem magnetic anisotropy, continued from the converged state, 2 runs (8 atoms, 432 k-points, spin-polarised): 2.8 min (3,456-point k-mesh for the non-self-consistent bands) and 8.4 min (11,664-point k-mesh for the non-self-consistent bands) on 4 vCPUs (Intel Xeon).", "Together these used 46 vCPU-minutes."]}}